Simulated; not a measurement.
{"formula": "La2Co3NiP4", "space_group": "P-4m2", "property": "relaxed structure and formation energy", "method": {"name": "r²SCAN", "program": "dft", "known_error": "On magnetic metals in our tests, it missed measured formation enthalpies by 0.08 eV per atom and volumes by 2% on average. Its competing phases and elements may have used any of our builds. Put on one zero, their energies agreed within 0.13 meV per atom in nine of ten, but about one magnetic run in fifty ended in another state."}, "notes": ["A learned potential took the relaxation's first steps, and DFT finished it. No distortion of lower symmetry was looked for, except any that an order of spins or orbitals brings, so the crystal may be unstable against one.", "The hull is built from a list of measured and predicted phases of these elements, in the same method. Most of those were relaxed by a learned potential and then loosely by DFT, which in a few left the potential's cell as it was.", "In our tests the cohesive energies of 22 transition metals missed by 0.4 eV per atom on average, and a compound carries its elements' errors in proportion.", "The states at the Fermi level are averaged over about 0.1 eV.", "A label such as Co1 counts that element's sites, in the structure's order.", "Our list of phases has no other structure of this formula, so none was compared.", "r²SCAN puts the magnetic metals Cr, Fe and Co too low in energy beside many of their compounds, so one that has been made can seem unstable, most of all where that element is among its competing phases. In our tests, the formation energies of CoSb, Co₂P, Zr₂Co, HfCo₂, FeGe, FeSi and Cr₃Si lay about 0.1 to 0.2 eV per atom above measured ones, but those of Pt's alloys with Cr or Fe (CrPt₃, FePt, FePt₃ and Fe₃Pt) lay about as far below.", "r²SCAN can give a metal moments that are too large, or that the real one lacks, and can choose the wrong order."], "values": {"formation_energy_eV_per_atom": -0.985, "energy_above_hull_meV_per_atom": 44, "cohesive_energy_eV_per_atom": 5.01, "band_gap_eV": 0.0, "states_at_fermi_level_per_eV_per_atom": 0.4, "unenhanced_sommerfeld_coefficient_mJ_per_K2_per_mol_of_atoms": 0.94, "density_g_per_cm3": 6.97, "volume_Å3_per_atom": 15.17, "magnetic_order": "antiferromagnetic", "kind_of_order_is_decided_in_this_method": true, "net_moment_μB_per_formula_unit": 0.0, "dimensions_of_bonding": 3, "is_polar": false, "nearest_neighbours_Å": {"Co–P": 2.25, "Ni–P": 2.37, "La–P": 3.04}, "neighbours": {"La": "8 P (4 at 3.04 and 4 at 3.07 Å), 7 Co (2 at 3.11, 4 at 3.13 and 1 at 3.26 Å) and 2 Ni at 3.11 Å [1 more P at 3.60 Å]", "Co1": "4 P at 2.37 Å, 4 Ni at 2.86 Å and 4 La at 3.11 Å [CoP₄ tetrahedron, angles 106 to 117°]", "Co2": "5 P (4 at 2.25 and 1 at 2.40 Å) and 5 La (4 at 3.13 and 1 at 3.26 Å) [distorted CoP₅ square pyramid]", "Ni": "4 P at 2.37 Å, 4 Co at 2.86 Å and 4 La at 3.11 Å [NiP₄ tetrahedron, angles 106 to 117°]", "P1 and P2": "4 Co at 2.25 Å and 4 La at 3.04 Å", "P3": "3 Co (2 at 2.37 and 1 at 2.40 Å), 2 Ni at 2.37 Å and 4 La at 3.07 Å"}, "shortest_distances_of_other_pairs_Å": {"Co–Co": 3.48}, "lowest_mixture_of_other_formulas": [{"formula": "LaCo2P2", "space_group": "I4/mmm", "share_of_atoms": 0.7, "formation_energy_eV_per_atom": -1.01, "structure_is_from": "the Materials Project"}, {"formula": "LaNi5P3", "space_group": "Cmcm", "share_of_atoms": 0.18, "formation_energy_eV_per_atom": -0.864, "structure_is_from": "the Materials Project"}, {"formula": "LaP", "space_group": "Fm-3m", "share_of_atoms": 0.08, "formation_energy_eV_per_atom": -1.823, "structure_is_from": "the Materials Project"}, {"formula": "CoP", "space_group": "Pnma", "share_of_atoms": 0.04, "formation_energy_eV_per_atom": -0.505, "structure_is_from": "the Materials Project"}], "energy_above_that_mixture_meV_per_atom": 44}, "structure": {"cell": {"a": 4.047, "c": 9.265}, "sites": [["La", "2g", 0, 0.5, 0.2547], ["Co", "1a", 0, 0, 0], ["Co", "2g", 0, 0.5, 0.6071], ["Ni", "1b", 0.5, 0.5, 0], ["P", "1c", 0.5, 0.5, 0.5], ["P", "1d", 0, 0, 0.5], ["P", "2g", 0, 0.5, 0.8666]], "relaxed_in": "r²SCAN", "before_relaxation": {"source": "a calculated one from the Alexandria database", "space_group": "P-4m2", "cell": {"a": 4.053, "c": 9.279}, "sites": [["La", "2g", 0, 0.5, 0.255], ["Co", "1a", 0, 0, 0], ["Co", "2g", 0, 0.5, 0.609], ["Ni", "1b", 0.5, 0.5, 0], ["P", "1c", 0.5, 0.5, 0.5], ["P", "1d", 0, 0, 0.5], ["P", "2g", 0, 0.5, 0.8657]]}}, "notes_on_the_results": {"notes": ["Through its 8 P, La shares faces with 4 La and 5 Co, edges with 4 La, 2 Co and 2 Ni, and corners with 4 La, 8 Co and 4 Ni. Through its 4 P, Co1 shares edges with 4 La and 4 Ni, and corners with 8 La and 8 Co (Co–P–Co 117 to 121°). Through its 5 P, Co2 shares faces with 5 La, edges with 4 Co, and corners with 4 La, 6 Co (Co–P–Co 121 to 128°) and 2 Ni. Through its 4 P, Ni shares edges with 4 La and 4 Co, and corners with 8 La, 4 Co and 4 Ni (Ni–P–Ni 117°).", "The formation energy is relative to double hcp La, ferromagnetic fcc Co (lower in r²SCAN than its usual form), ferromagnetic fcc Ni and black P (measured enthalpies usually start from red P or else from white P, which lies higher)."]}, "run_times": {"relaxation_and_ground_state": ["The learned potential PET-OMat, first guess at the structure, which DFT may not use (10 atoms): 8 s on 4 vCPUs (Intel Xeon).", "r²SCAN single point, 9 runs (10 atoms): from 9 s (294 k-points, light settings) to 53 s (576 k-points, spin-polarised) on 4 vCPUs (AMD EPYC), summing to 3.8 min.", "r²SCAN single point, 8 runs (spin-polarised): from 14 s (20 atoms, 196 k-points, light settings) to 55 s (40 atoms, 98 k-points, light settings) on 16 vCPUs (AMD EPYC), summing to 3.8 min.", "r²SCAN relaxation (10 atoms, 256 k-points, spin-polarised, 5 steps): 21 s on 16 vCPUs (AMD EPYC).", "r²SCAN single point with band energies (20 atoms, 288 k-points, bands at 100 k-points, spin-polarised): 55 s on 16 vCPUs (AMD EPYC).", "Together these used 97 vCPU-minutes."]}}